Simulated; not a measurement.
{"formula": "BaSe", "space_group": "Fm-3m", "property": "point defect", "of": {"defect": "Ba vacancy"}, "method": {"name": "HSE06 supercell at one k-point, with the atoms held where r²SCAN+rVV10 left them after a search in PBEsol, and corrected for its size", "program": "VASP 6.6.1, with our DFT code for the band gap and the permittivities, and pydefect 0.10.1 for the correction", "known_error": "This sort of defect wasn't checked systematically, but donors' levels deeper than 0.1 eV were 0.3 eV from measured ones on average, and anion vacancies' 0.5 eV; it binds localised holes less deeply than our study in r²SCAN, by up to 2 eV in the widest gaps."}, "notes": ["Charges from +4 to −2 were calculated, in a supercell of 54 atoms whose images lie 14.0 Å apart. There, at one mean-value k-point, away from Γ, VASP relaxed 34 defect structures with PBEsol, and then, with r²SCAN+rVV10, the best at each charge that the defect held. A relaxation stops, often at its first step in the second functional, once it is predicted to gain under 4 meV more in the first or 8 meV in the second, and that gain is counted. One that runs out of steps may have up to 50 meV left. The size correction (after Kumagai and Oba) uses a static permittivity of 11.9.", "At a charge of 0 or above, the vacancy's holes can bond the anions around it in many ways. So further starting structures brought those anions together, or moved one towards the empty site. The most promising new structures, if any, were also relaxed in r²SCAN+rVV10, and count where it finds them clearly lower. A still lower one isn't ruled out.", "Only the nearest neighbours are listed, so longer bonds may be left out.", "The remaining notes are on the crystal's structure and ground state.", "The gap in r²SCAN+rVV10 is typically 20 to 30% too narrow, by our tests."], "caution": "Some of these results are doubtful; see the notes after them.", "structure": {"cell": {"a": 6.609}, "sites": [["Ba", "4a", 0, 0, 0], ["Se", "4b", 0.5, 0.5, 0.5]], "relaxed_in": "r²SCAN+rVV10", "starting_structure": "a measured one from the Crystallography Open Database"}, "values": {"host_band_gap_eV": 2.81, "stable_charges": null, "transition_levels": [{"charges": "+2/-2", "above_valence_band_eV": null, "below_conduction_band_eV": null}]}, "ground_state": {"method": "r²SCAN+rVV10", "program": "our DFT code", "energy_above_hull_meV_per_atom": 0, "magnetic_order": "none"}, "notes_on_the_results": {"notes": ["VASP then ran HSE06 on eight of the defect's structures and on the perfect cell, with the atoms held. Those are the states that were stable in r²SCAN or might become so, and the hybrid hasn't tested any other charge. The valence-band top is the perfect cell's highest level, moved by r²SCAN's step from its k-point to the true top, and the gap of 2.8 eV is HSE06's by our DFT code.", "As the Fermi level rises through the gap, the defect's charge seems to go from +2 to −2. (+2/−2) isn't settled: at a charge of −1, the study in r²SCAN, with self-interaction taken out, traps its hole, and the hybrid binds it less than that study does, and by under 0.6 eV if at all, on a structure from that study. Whatever that state's energy, the charges 0 and −2 cross 0.48 eV above the valence-band top and 2.33 eV below the conduction-band bottom. The charge of +2 may not be stable at all, since the state at a charge of −1 may lie lower.", "Counting from the valence-band top, the study from r²SCAN+rVV10's energies, in the same gap, has (+2/−1) unsettled at 0.51 eV; (−1/−2) at 0.92 eV. That study's energy at a charge of −1 isn't plain r²SCAN's, whose self-interaction tends to spread a carrier. The trapped hole's energy is taken from its orbital, as calculated in the same structure without that carrier. Not all of that study's levels are settled.", "At a charge of −2, its 6 nearest Se (at first 3.30 Å away) move about 0.1 Å outwards. At a charge of +2, one Se atom nearby moves 2.9 Å, into the empty site, and then has 2 Se at 2.42 Å.", "With self-interaction taken out, the study in r²SCAN traps a hole 0.92 eV from the valence-band top, at a charge of −1. Methods can differ by half an eV or more on such a carrier, even on one structure.", "These further numbers aren't settled. A state at a charge of −1 isn't counted, since a carrier is bound less than in r²SCAN with its self-interaction taken out. If it is counted, then by HSE06's own states, at +4, +3, +2, +1, 0, −1 and −2, the metastable (−1/−2) lies 0.57 eV above the valence-band top, and (+2/−2) lies 0.69 eV above the valence-band top. The energy of so spread a hole depends on the cell. At its one k-point, the perfect crystal's highest filled level lies 0.10 eV below the valence-band top, and the hole gains up to 0.07 eV by exchange with itself.", "HSE06 often makes so wide a gap too narrow, by a few tenths of an eV or, in the widest, by over 2 eV, so levels may lie further from one edge or both than is given, and one just inside the true gap may be missed."]}, "run_times": {"this_property": ["Our DFT code, r²SCAN single point, 2 runs (2 atoms): 5 s (5×5×5 k-mesh) and 5 s (8×8×8 k-mesh) on 4 vCPUs (AMD EPYC).", "Our DFT code, r²SCAN single point with band energies, 4 runs (2 atoms): from 4 s (5×5×5 k-mesh, bands at 11 k-points) to 6 s (5×5×5 k-mesh, bands at 47 k-points) on 4 vCPUs (AMD EPYC), summing to 20 s.", "Our DFT code, HSE06 single point with band energies (2 atoms, 5×5×5 k-mesh, bands at 2 k-points): 10 s on 16 vCPUs (AMD EPYC).", "Our DFT code, r²SCAN DFPT Γ-point phonons, permittivity and Born charges with their ground state (2 atoms, 6×6×6 k-mesh, further k-points of its own for the field's response): 13 s on 4 vCPUs (AMD EPYC).", "pydefect, finite-size charge corrections, 47 runs: 2 to 4 s each on 4 vCPUs, summing to 2.1 min.", "Its runs, timed or not, include those on the perfect crystal, and the semilocal search for the defect's structures."]}}